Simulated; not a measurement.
{"formula": "YbTi2Al20", "space_group": "Fd-3m", "property": "electric field gradients and quadrupole couplings", "method": {"name": "r²SCAN", "program": "dft", "known_error": "In our tests on 74 crystals, 83 quadrupole couplings of various elements lay typically 10% from the measured ones, and within 25% four times in five, though small ones can be far off."}, "notes": ["The gradients are for atoms at rest. Vzz is the tensor's principal value of largest size. A coupling is the size of eQVzz/h, for the isotope's tabulated quadrupole moment Q (Stone, IAEA, INDC(NDS)-0833, 2021). A site's number counts its element's sites in the structure's order.", "Spin–orbit coupling is left out, which can move the gradients at and beside Yb. In our tests it moved some heavy elements' by next to nothing, and Bi's in Bi₂Se₃ by over half.", "The remaining notes are on the crystal's structure and ground state.", "r²SCAN binds trivalent Yb too weakly, by about 0.6 eV for each Yb atom beyond its usual error, and divalent YbCl₂ by 0.4, in our tests against measurement. It also puts Yb's filled 4f levels too high, which narrows the gap of a compound of divalent Yb or closes it."], "caution": "Some of these results are doubtful; see the notes after them.", "values": {"sites": {"Yb": {"Vzz_1e21_V_per_m2": 0.0}, "Ti": {"Vzz_1e21_V_per_m2": -3.19, "asymmetry": 0.0, "isotope": "49Ti", "quadrupole_coupling_size_MHz": 19.0, "highest_NQR_line_MHz": 4.08}, "Al1": {"Vzz_1e21_V_per_m2": -0.89, "asymmetry": 0.0, "Vzz_axis": "along ⟨111⟩ (towards a neighbouring Yb)", "isotope": "27Al", "quadrupole_coupling_size_MHz": 3.15, "highest_NQR_line_MHz": 0.944}, "Al2": {"Vzz_1e21_V_per_m2": -3.85, "asymmetry": 0.17, "Vzz_axis": "along ⟨110⟩ (towards a neighbouring Ti)", "isotope": "27Al", "quadrupole_coupling_size_MHz": 13.7, "highest_NQR_line_MHz": 4.07}, "Al3": {"Vzz_1e21_V_per_m2": 1.89, "asymmetry": 0.25, "Vzz_axis": "along ⟨110⟩", "isotope": "27Al", "quadrupole_coupling_size_MHz": 6.7, "highest_NQR_line_MHz": 1.99}}}, "structure": {"origin_choice": 2, "cell": {"a": 14.552}, "sites": [["Yb", "8a", 0.125, 0.125, 0.125], ["Ti", "16d", 0.5, 0.5, 0.5], ["Al", "16c", 0, 0, 0], ["Al", "48f", 0.4864, 0.125, 0.125], ["Al", "96g", 0.0596, 0.0596, 0.3245]], "relaxed_in": "r²SCAN", "starting_structure": "a measured one from the Crystallography Open Database"}, "ground_state": {"method": "r²SCAN", "program": "dft", "energy_above_hull_meV_per_atom": 0, "magnetic_order": "none"}, "notes_on_the_results": {"notes": ["At Al1, a coarser mesh of k-points changes the gradient by 10%.", "By Löwdin's projections, Al1's p orbital along the axis of Vzz holds 0.68 electrons, and the two across it 0.60 each on average; Al2's p orbital along the axis of Vzz holds 0.84 electrons, and the two across it 0.66 each on average; Al3's p orbital along the axis of Vzz holds 0.65 electrons, and the two across it 0.74 each on average. These counts move charge from anions to cations, so they compare only between sites with like neighbours, and to about 0.03 electron. In our tests an imbalance of under 0.2 electron followed the gradient poorly.", "At Ti, a coarser mesh of k-points may change the gradient by up to a quarter, or by 0.04 × 10²¹ V/m² where it is small."]}, "run_times": {"this_property": ["r²SCAN single point with electric field gradients, 2 runs (46 atoms): 14 s (4×4×4 k-mesh) and 17 s (5×5×5 k-mesh) on 16 vCPUs (AMD EPYC).", "r²SCAN single point (46 atoms, 5×5×5 k-mesh): 23 s on 16 vCPUs (AMD EPYC).", "Together these used 14 vCPU-minutes."]}}